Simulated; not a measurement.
{"formula": "Y2ScP3", "space_group": "I4/mmm", "property": "plasma frequency and Fermi velocity", "method": {"name": "r²SCAN", "program": "The DFT code and BoltzTraP2 26.3.1", "known_error": "In our tests on 28 metals, its plasma frequencies missed the measured ones by 13% in the median and were mostly too high, most of all in the magnets Fe and FeSn, at 1.7 and 2.6 times the measured."}, "notes": ["BoltzTraP2 interpolated the bands from 918 irreducible k-points. The sums over the Fermi surface are at 300 K, without spin–orbit coupling. The plasma frequency is Drude's, unscreened. All electrons are taken to have one mean free path λ, which isn't calculated. Correlations that make electrons heavier are left out."], "values": {"plasma_frequency_eV": 1.93, "rms_fermi_velocity_1e5_m_per_s": 6.1, "resistivity_times_mean_free_path_1e-16_ohm_m2": 82.2, "lowest_plasma_frequency_eV": 1.88, "highest_plasma_frequency_eV": 2.04, "resistivity_times_mean_free_path_along_best_axis_1e-16_ohm_m2": 72.4, "resistivity_times_mean_free_path_along_worst_axis_1e-16_ohm_m2": 88.2}, "structure": {"cell": {"a": 3.948, "c": 16.673}, "sites": [["Y", "4e", 0, 0, 0.3344], ["Sc", "2a", 0, 0, 0], ["P", "2b", 0, 0, 0.5], ["P", "4e", 0, 0, 0.1624]], "relaxed_in": "r²SCAN", "starting_structure": "a calculated one from the Alexandria database"}, "ground_state": {"method": "r²SCAN", "program": "dft", "energy_above_hull_meV_per_atom": 38, "magnetic_order": "none"}, "notes_on_the_results": {"notes": ["The plasma frequency is 1.88 eV in the ab plane and 2.04 along c, with a root mean square of 1.93. On their own k-mesh, these sums have 0.083 states per eV and atom at the Fermi level.", "The resistivity times λ is 88.2 × 10⁻¹⁶ Ω m² in the ab plane and 72.4 along c, with a harmonic mean of 82.2."]}, "run_times": {"this_property": ["r²SCAN single point with band energies, 2 runs (6 atoms, 400 k-points): 13 s (bands at 65 k-points) and 18 s (bands at 157 k-points) on 4 vCPUs (Intel Xeon).", "r²SCAN single point with band energies, 5 runs (6 atoms, 400 k-points): from 7 s (bands at 320 k-points) to 17 s (bands at 918 k-points) on 16 vCPUs (Intel Xeon), summing to 52 s.", "BoltzTraP2, band interpolation and Boltzmann transport, 4 runs (6 atoms, 5 bands): from 4 s (65 irreducible k-points) to 9 s (918 irreducible k-points) on 4 vCPUs (AMD EPYC), summing to 23 s.", "Together these used 17 vCPU-minutes."]}}